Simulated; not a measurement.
{"material": "Cmcm V₂B₃(010) on Pnma NiSi(111)", "family": "joints between two conductors", "design": {"substrate": "NiSi", "film": "V2B3", "fit": 1}, "method": "One abrupt interface between two stoichiometric slabs in vacuum, at 0 K, with the film strained to the substrate. Indices are on the axes of each space group's standard setting. Each crystal was relaxed beforehand in r²SCAN+rVV10 in VASP. The learned potential PET-MAD ranked its faces and endings, and with D3 chose the arrangement, and but for magnetic metals and some other magnets set the film's thinning and inner displacements and each slab's far face, which DFT holds as they are. r²SCAN+rVV10 in our DFT code (PAW, 480 eV, dipole correction) relaxed up to 6 Å on each side of the interface, and the same atoms of each slab alone, for up to three pairs of endings. The values are those of the pair with the highest work of separation less the cost of its two cuts, which is the potential's less what the bare slabs gain in DFT.", "check_against_measurements": {"summary": "The works were compared with published values for 30 pairs. The 6 pairs of solid elements, whose values rest on estimated surface energies, were 0.27 J/m² off (root mean square), but the 24 of a metal on a carbide, nitride or boride, mostly measured as liquid drops and then raised by 28% (the median by which the solid metals' calculated surface energies exceed their liquids' measured surface tensions), were 1.3 J/m² too high on average, and their differences hardly beat predicting none (1.15 against 1.26 J/m²). The work functions of 41 faces, nearly all of elements, were 0.31 eV off, and 0.11 eV too low on average. Works between other compounds, and the distance, are unchecked. About a fifth of the library was added after this comparison: most of its magnets, ordered alloys and semimetals, every crystal of over 24 atoms, and those with Pr, Nd or a noble gas.", "properties": {"work of separation": {"bar": "missed, with an error in a change of 1.18 J/m², against a bar of 0.45 and 1.44 for predicting no change", "least_change_taken_as_resolved": "1.45 J/m²"}, "contact potential": {"bar": "missed, with an error in a change of 0.41 eV, against a bar of 0.30 and 0.82 for predicting no change", "least_change_taken_as_resolved": "0.45 eV"}}}, "warnings": ["Nothing tests how far the two crystals would react in time, or whether this interface could be grown. Other faces, endings or oxygen contents can give very different values."], "caution": "Some of these results are doubtful; see the notes after them.", "substrate": {"formula": "NiSi", "space_group": "Pnma", "lattice_lengths_A": [5.109, 3.329, 5.567], "face": "(111)", "cells_in_the_ending": 1, "outer_planes_before_relaxing": "Ni₂, NiSi at 1.1 Å, NiSi₂ at 1.4 Å, Si at 1.8 Å", "on_the_relaxed_bare_face": "each element's outermost atom lies at a depth of 0.0 Å for Ni and 0.7 Å for Si", "bare_work_function_eV": 4.52}, "film": {"formula": "V2B3", "space_group": "Cmcm", "lattice_lengths_A": [3.02, 18.328, 2.968], "face": "(010)", "cells_in_the_ending": 1, "outer_planes_before_relaxing": "V, B at 0.7 Å, B at 1.6 Å, V at 2.5 Å", "on_the_relaxed_bare_face": "each element's outermost atom lies at a depth of 0.0 Å for V and 0.6 Å for B", "note": "The lattice lengths are the unstrained crystal's, and the bare levels the strained film's.", "bare_work_function_eV": 4.3}, "fit": "9 cells of V₂B₃(010) on 2 of NiSi(111), with [102] along [01-1], in 75.9 Å² and 260 atoms; the film is strained by −1.6% and −4.3% in the plane and +1.1% along its normal", "values": {"work_of_separation_J_per_m2": 4.47, "shortest_distance_across_A": 2.09, "contact_potential_eV": -0.22}, "standard_errors": {"work_of_separation_J_per_m2": 0.08, "contact_potential_eV": 0.13, "shortest_distance_across_A": 0.03}, "definitions": {"work_of_separation_J_per_m2": "The energy to part the interface into two relaxed slabs, with the film still strained.", "shortest_distance_across_A": "The shortest distance between an atom of the substrate and one of the film.", "contact_potential_eV": "The film's work function less the substrate's, on the bare faces that join.", "standard_errors": "Rough allowances for tied endings, a field in a slab, charge in r²SCAN's bands or a semimetal's gap on the k-mesh. They aren't statistical, and leave out the method's own error."}, "search": ["the learned potential PET-MAD, with D3's dispersion, relaxed 30 placings of 3 pairs of endings, and has a work of separation of 4.99 J/m² for this one", "NiSi ends, before relaxing and in one cell of its face, in Ni₂, NiSi at 1.1 Å, NiSi₂ at 1.4 Å, Si at 1.8 Å", "V₂B₃ ends, before relaxing and in one cell of its face, in V, B at 0.7 Å, B at 1.6 Å, V at 2.5 Å"], "other_endings": ["in the same DFT with NiSi ending in Ni, NiSi at 0.8 Å, NiSi₂ at 1.2 Å, Si at 1.5 Å (the cut goes through a plane of Ni₂, and leaves it partly filled, with Ni), which ranks 0.04 J/m² behind: contact potential −0.47 eV and work of separation 4.32 J/m², with a bare work function of 4.77 eV for NiSi and B–Si nearest across (its joined cell's furthest atom, of Ni, moved 2.02 Å; less sure, for a rearranged joined cell)", "in the same DFT with NiSi ending in NiSi, NiSi₂ at 0.4 Å, Si at 0.8 Å, Ni₂ at 1.6 Å, which ranks 0.18 J/m² behind: contact potential −0.54 eV and work of separation 4.29 J/m², with a bare work function of 4.84 eV for NiSi and B–Si nearest across (its joined cell's furthest atom, of Ni, moved 1.62 Å; less sure, for a rearranged joined cell)", "another pair of endings ties with the first, in this ranking or in the potential's alone, so its values could have come first"], "bonding": "shortest distance across 2.09 Å (B–Ni, the film's atom first); contacts within 1.17 times their covalent radii and 0.7 Å of both atoms' shortest: B–Ni 5.3 per nm² at 2.09–2.41 Å, B–Si 1.3 per nm² at 2.23 Å, V–Ni 30.3 per nm² at 2.28–3.02 Å, V–Si 21.1 per nm² at 2.47–2.88 Å", "structure": {"cell_A": [[-1.817, 6.226, 0.0], [-10.378, -6.226, 0.0], [0.0, 0.0, 43.2]], "symbols": "Si Ni Si Si Ni Si Ni Ni Si Ni Si Si Ni Si Ni Ni Si Ni Si Si Ni Si Ni Ni Si Ni Si Si Ni Si Ni Ni Si Ni Si Si Ni Si Ni Ni Si Ni Si Si Ni Si Ni Ni Si Ni Si Si Ni Si Ni Ni Si Ni Si Si Ni Si Ni Ni Si Ni Si Si Ni Si Ni Ni Si Ni Si Si Ni Si Ni Ni V B B V B B V B B V V B B V B B V B B V V B B V B B V B B V V B B V B B V B B V V B B V B B V B B V V B B V B B V B B V V B B V B B V B B V V B B V B B V B B V V B B V B B V B B V V B B V B B V B B V V B B V B B V B B V V B B V B B V B B V V B B V B B V B B V V B B V B B V B B V V B B V B B V B B V V B B V B B V B B V V B B V B B V B B V V B B V B B V B B V", "substrate_atoms": 80, "positions_from_the_learned_potential_A": [[-3.02, 2.71, 6.95], [-1.38, 1.14, 7.14], [-2.98, -0.51, 7.12], [-5.32, 0.24, 7.13], [-2.57, 4.87, 7.39], [-5.01, -2.79, 7.52], [-4.67, 3.71, 8.26], [-3.71, 1.23, 8.58], [-1.45, 1.58, 9.32], [-5.86, 0.02, 9.49], [-2.97, 4.47, 9.64], [-3.6, -0.77, 9.67], [-5.0, -2.51, 9.89], [-5.11, 2.19, 10.03], [-2.88, 2.49, 10.81], [-1.91, 0.01, 11.04], [-5.76, 0.31, 11.77], [-4.05, -1.22, 11.98], [-1.18, 3.25, 12.12], [-3.62, 4.25, 12.18], [-5.03, 2.49, 12.33], [-3.32, 0.96, 12.54], [-1.1, 1.26, 13.21], [-1.92, 5.03, 13.51], [-4.0, -0.9, 14.31], [-4.08, 3.82, 14.43], [-5.51, 2.02, 14.67], [-1.83, 3.02, 14.58], [-3.26, 1.31, 14.75], [-1.49, -0.19, 14.99], [-5.37, 0.08, 15.84], [-4.39, -2.48, 15.99], [-4.02, 4.35, 16.62], [-2.09, 2.79, 16.85], [-3.58, 1.04, 16.98], [-5.79, 0.97, 18.05], [-1.52, 0.15, 17.32], [-1.58, 4.96, 17.9], [-3.91, -1.04, 17.98], [-4.06, 2.91, 18.19], [-7.3, -3.52, 6.95], [-7.48, 1.14, 7.14], [-9.07, -0.51, 7.12], [-11.41, 0.24, 7.13], [-6.85, -1.36, 7.39], [-11.11, -2.79, 7.52], [-8.95, -2.52, 8.26], [-9.81, 1.23, 8.58], [-7.55, 1.58, 9.32], [-11.95, 0.02, 9.49], [-7.25, -1.76, 9.64], [-9.7, -0.77, 9.67], [-11.1, -2.51, 9.89], [-9.39, -4.03, 10.03], [-7.16, -3.74, 10.81], [-8.01, 0.01, 11.04], [-10.04, -5.92, 11.77], [-10.15, -1.22, 11.98], [-5.46, -2.98, 12.12], [-7.9, -1.98, 12.18], [-9.31, -3.74, 12.33], [-9.42, 0.96, 12.54], [-7.18, 1.24, 13.26], [-6.21, -1.24, 13.59], [-9.97, -0.92, 14.22], [-8.28, -2.53, 14.45], [-9.71, -4.32, 14.52], [-6.08, -3.26, 14.71], [-9.3, 1.21, 14.86], [-7.59, -0.37, 15.21], [-11.42, -0.06, 15.79], [-10.46, -2.46, 15.78], [-8.14, -2.9, 16.68], [-7.54, 1.57, 16.74], [-9.59, -0.72, 17.07], [-10.41, -4.54, 16.9], [-7.38, -0.89, 17.56], [-5.8, -2.65, 17.83], [-10.01, -2.85, 18.12], [-8.18, -4.87, 17.82], [-9.92, 1.1, 36.25], [-7.88, 1.09, 35.71], [-10.97, 0.06, 34.73], [-8.94, 0.06, 33.81], [-10.97, 0.06, 32.99], [-7.88, 1.1, 32.11], [-9.92, 1.1, 31.25], [-9.99, -0.98, 30.38], [-10.97, 0.06, 29.43], [-8.94, 0.06, 28.75], [-10.97, 0.06, 27.1], [-8.94, 0.06, 26.42], [-9.92, 1.1, 25.47], [-9.99, -0.98, 24.6], [-9.92, 1.1, 23.74], [-8.94, 0.07, 22.86], [-7.06, -4.08, 22.01], [-8.93, 0.11, 21.12], [-9.91, 1.16, 20.14], [-7.87, 1.13, 19.47], [-1.64, 5.25, 36.25], [-9.99, -0.98, 35.71], [-2.7, 4.21, 34.73], [-11.04, -2.02, 33.81], [-2.69, 4.21, 32.99], [-9.99, -0.98, 32.11], [-1.64, 5.25, 31.25], [-1.71, 3.17, 30.38], [-2.7, 4.21, 29.43], [-11.04, -2.02, 28.75], [-2.69, 4.21, 27.1], [-11.04, -2.02, 26.42], [-1.64, 5.25, 25.47], [-1.71, 3.17, 24.6], [-1.64, 5.25, 23.74], [-11.04, -2.01, 22.86], [-10.97, 0.07, 21.99], [-11.04, -2.02, 21.11], [-1.64, 5.23, 20.2], [-9.99, -0.88, 19.55], [-3.75, 3.17, 36.25], [-1.72, 3.17, 35.71], [-4.8, 2.13, 34.73], [-2.77, 2.14, 33.81], [-4.8, 2.13, 32.99], [-1.71, 3.17, 32.11], [-3.75, 3.17, 31.25], [-3.82, 1.1, 30.38], [-4.8, 2.13, 29.43], [-2.77, 2.13, 28.75], [-4.8, 2.13, 27.1], [-2.77, 2.13, 26.42], [-3.75, 3.17, 25.47], [-3.82, 1.1, 24.6], [-3.74, 3.17, 23.75], [-2.76, 2.13, 22.88], [-2.69, 4.2, 22.01], [-2.76, 2.11, 21.16], [-3.76, 3.13, 20.24], [-1.74, 3.12, 19.55], [-5.85, 1.1, 36.25], [-3.82, 1.09, 35.71], [-6.9, 0.06, 34.73], [-4.87, 0.06, 33.81], [-6.9, 0.06, 32.99], [-3.82, 1.1, 32.11], [-5.85, 1.1, 31.25], [-5.92, -0.98, 30.38], [-6.9, 0.06, 29.43], [-4.87, 0.06, 28.75], [-6.9, 0.06, 27.1], [-4.87, 0.06, 26.42], [-5.85, 1.1, 25.47], [-5.92, -0.98, 24.6], [-5.85, 1.09, 23.75], [-4.87, 0.05, 22.89], [-4.8, 2.12, 22.03], [-4.86, 0.05, 21.17], [-5.85, 1.09, 20.26], [-3.79, 1.01, 19.58], [-7.96, -0.98, 36.25], [-5.92, -0.98, 35.71], [-9.01, -2.02, 34.73], [-6.97, -2.02, 33.81], [-9.01, -2.02, 32.99], [-5.92, -0.98, 32.11], [-7.96, -0.98, 31.25], [-8.03, -3.05, 30.38], [-9.01, -2.02, 29.43], [-6.98, -2.02, 28.75], [-9.01, -2.02, 27.1], [-6.97, -2.02, 26.42], [-7.96, -0.98, 25.47], [-8.03, -3.05, 24.6], [-7.96, -0.97, 23.74], [-6.98, -2.01, 22.88], [-6.91, 0.06, 22.02], [-6.99, -2.0, 21.16], [-7.95, -0.93, 20.23], [-5.91, -0.97, 19.64], [-10.06, -3.06, 36.25], [-8.03, -3.06, 35.71], [-0.73, 2.13, 34.73], [-9.08, -4.09, 33.81], [-0.73, 2.13, 32.99], [-8.03, -3.05, 32.11], [-10.06, -3.05, 31.25], [-10.13, -5.13, 30.38], [-0.73, 2.13, 29.43], [-9.08, -4.09, 28.75], [-0.73, 2.13, 27.1], [-9.08, -4.09, 26.42], [-10.06, -3.05, 25.47], [-10.13, -5.13, 24.6], [-10.06, -3.05, 23.74], [-9.08, -4.08, 22.85], [-9.01, -2.0, 22.0], [-9.08, -4.07, 21.09], [-10.05, -3.03, 20.17], [-7.99, -2.96, 19.49], [-1.79, 1.1, 36.25], [-10.13, -5.13, 35.71], [-2.84, 0.06, 34.73], [-0.8, 0.06, 33.81], [-2.84, 0.06, 32.99], [-10.13, -5.13, 32.11], [-1.79, 1.1, 31.25], [-1.86, -0.98, 30.38], [-2.84, 0.06, 29.43], [-0.81, 0.06, 28.75], [-2.84, 0.06, 27.1], [-0.81, 0.06, 26.42], [-1.79, 1.1, 25.47], [-1.86, -0.98, 24.6], [-1.78, 1.09, 23.75], [-0.8, 0.06, 22.87], [-0.73, 2.13, 22.01], [-0.8, 0.04, 21.13], [-1.78, 1.06, 20.25], [-10.16, -5.15, 19.49], [-3.89, -0.98, 36.25], [-1.86, -0.98, 35.71], [-4.94, -2.02, 34.73], [-4.73, 4.21, 33.81], [-4.94, -2.02, 32.99], [-1.86, -0.98, 32.11], [-3.89, -0.98, 31.25], [-5.78, 3.17, 30.38], [-4.94, -2.02, 29.43], [-4.73, 4.21, 28.75], [-4.94, -2.02, 27.1], [-4.73, 4.21, 26.42], [-3.89, -0.98, 25.47], [-5.78, 3.17, 24.6], [-3.89, -0.98, 23.75], [-4.73, 4.2, 22.88], [-2.83, 0.04, 22.03], [-4.73, 4.19, 21.16], [-3.88, -1.01, 20.23], [-1.85, -1.03, 19.54], [-6.0, -3.06, 36.25], [-5.78, 3.17, 35.71], [-7.05, -4.09, 34.73], [-6.83, 2.14, 33.81], [-7.05, -4.09, 32.99], [-5.78, 3.17, 32.11], [-5.99, -3.05, 31.25], [-7.88, 1.1, 30.38], [-7.05, -4.09, 29.43], [-6.83, 2.13, 28.75], [-7.05, -4.09, 27.1], [-6.83, 2.13, 26.42], [-5.99, -3.05, 25.47], [-7.88, 1.1, 24.6], [-6.0, -3.06, 23.75], [-6.84, 2.13, 22.88], [-4.95, -2.03, 22.04], [-6.86, 2.12, 21.15], [-6.01, -3.05, 20.25], [-5.82, 3.16, 19.62]], "relaxed_positions_A": [[-3.02, 2.71, 6.95], [-1.38, 1.14, 7.14], [-2.98, -0.51, 7.12], [-5.32, 0.24, 7.13], [-2.57, 4.87, 7.39], [-5.01, -2.79, 7.52], [-4.67, 3.71, 8.26], [-3.71, 1.23, 8.58], [-1.45, 1.58, 9.32], [-5.86, 0.02, 9.49], [-2.97, 4.47, 9.64], [-3.6, -0.77, 9.67], [-5.0, -2.51, 9.89], [-5.11, 2.19, 10.03], [-2.88, 2.49, 10.81], [-1.91, 0.01, 11.04], [-5.76, 0.31, 11.77], [-4.05, -1.22, 11.98], [-1.18, 3.25, 12.12], [-3.62, 4.25, 12.18], [-5.03, 2.49, 12.33], [-3.32, 0.96, 12.54], [-1.09, 1.25, 13.22], [-1.89, 5.02, 13.51], [-4.0, -0.92, 14.33], [-4.09, 3.8, 14.42], [-5.49, 2.01, 14.69], [-1.84, 3.02, 14.61], [-3.23, 1.28, 14.78], [-1.45, -0.22, 14.99], [-5.34, 0.08, 15.86], [-4.37, -2.52, 16.05], [-3.95, 4.31, 16.62], [-2.08, 2.74, 16.92], [-3.54, 0.99, 17.02], [-5.77, 0.97, 18.08], [-1.45, 0.11, 17.29], [-1.58, 4.92, 17.9], [-3.87, -1.04, 18.0], [-4.12, 2.89, 18.2], [-7.3, -3.52, 6.95], [-7.48, 1.14, 7.14], [-9.07, -0.51, 7.12], [-11.41, 0.24, 7.13], [-6.85, -1.36, 7.39], [-11.11, -2.79, 7.52], [-8.95, -2.52, 8.26], [-9.81, 1.23, 8.58], [-7.55, 1.58, 9.32], [-11.95, 0.02, 9.49], [-7.25, -1.76, 9.64], [-9.7, -0.77, 9.67], [-11.1, -2.51, 9.89], [-9.39, -4.03, 10.03], [-7.16, -3.74, 10.81], [-8.01, 0.01, 11.04], [-10.04, -5.92, 11.77], [-10.15, -1.22, 11.98], [-5.46, -2.98, 12.12], [-7.9, -1.98, 12.18], [-9.31, -3.74, 12.33], [-9.42, 0.96, 12.54], [-7.17, 1.25, 13.28], [-6.19, -1.23, 13.57], [-9.95, -0.9, 14.22], [-8.28, -2.5, 14.44], [-9.72, -4.27, 14.54], [-6.06, -3.24, 14.72], [-9.3, 1.23, 14.87], [-7.56, -0.36, 15.2], [-11.37, -0.01, 15.78], [-10.49, -2.4, 15.79], [-8.19, -2.81, 16.68], [-7.48, 1.55, 16.71], [-9.54, -0.67, 17.15], [-10.37, -4.52, 16.92], [-7.28, -0.86, 17.48], [-5.85, -2.73, 17.92], [-10.04, -2.81, 18.14], [-8.14, -4.8, 17.79], [-9.93, 1.11, 36.35], [-7.9, 1.11, 35.81], [-10.98, 0.07, 34.83], [-8.95, 0.07, 33.91], [-10.98, 0.07, 33.09], [-7.9, 1.11, 32.21], [-9.93, 1.11, 31.35], [-10.0, -0.96, 30.48], [-10.98, 0.07, 29.53], [-8.95, 0.07, 28.85], [-10.98, 0.07, 27.2], [-8.95, 0.07, 26.51], [-9.93, 1.11, 25.56], [-10.0, -0.96, 24.69], [-9.94, 1.12, 23.83], [-8.96, 0.08, 22.93], [-7.07, -4.07, 22.07], [-8.95, 0.12, 21.19], [-9.93, 1.18, 20.19], [-7.89, 1.14, 19.51], [-1.66, 5.26, 36.35], [-10.0, -0.97, 35.81], [-2.71, 4.22, 34.83], [-11.05, -2.0, 33.91], [-2.71, 4.22, 33.09], [-10.0, -0.96, 32.21], [-1.66, 5.26, 31.35], [-1.73, 3.19, 30.48], [-2.71, 4.22, 29.53], [-11.06, -2.0, 28.85], [-2.71, 4.22, 27.2], [-11.06, -2.0, 26.51], [-1.66, 5.26, 25.56], [-1.73, 3.19, 24.69], [-1.65, 5.26, 23.83], [-11.05, -2.0, 22.93], [-10.98, 0.09, 22.06], [-11.05, -2.0, 21.17], [-1.66, 5.25, 20.24], [-10.01, -0.86, 19.61], [-3.76, 3.18, 36.35], [-1.73, 3.18, 35.81], [-4.82, 2.15, 34.83], [-2.78, 2.15, 33.91], [-4.81, 2.15, 33.09], [-1.73, 3.19, 32.21], [-3.76, 3.19, 31.35], [-3.83, 1.11, 30.48], [-4.81, 2.15, 29.53], [-2.78, 2.15, 28.85], [-4.81, 2.15, 27.2], [-2.78, 2.15, 26.51], [-3.76, 3.19, 25.56], [-3.83, 1.11, 24.69], [-3.76, 3.18, 23.84], [-2.78, 2.15, 22.95], [-2.71, 4.22, 22.08], [-2.78, 2.13, 21.22], [-3.77, 3.16, 20.3], [-1.77, 3.15, 19.62], [-5.87, 1.11, 36.35], [-3.84, 1.11, 35.81], [-6.92, 0.07, 34.83], [-4.89, 0.07, 33.91], [-6.92, 0.07, 33.09], [-3.83, 1.11, 32.21], [-5.87, 1.11, 31.35], [-5.94, -0.96, 30.48], [-6.92, 0.07, 29.53], [-4.89, 0.07, 28.85], [-6.92, 0.07, 27.2], [-4.89, 0.07, 26.51], [-5.87, 1.11, 25.56], [-5.94, -0.96, 24.69], [-5.87, 1.11, 23.84], [-4.88, 0.07, 22.96], [-4.82, 2.14, 22.09], [-4.88, 0.06, 21.23], [-5.86, 1.1, 20.3], [-3.8, 1.04, 19.64], [-7.97, -0.97, 36.35], [-5.94, -0.97, 35.81], [-9.02, -2.0, 34.83], [-6.99, -2.0, 33.91], [-9.02, -2.0, 33.09], [-5.94, -0.96, 32.21], [-7.97, -0.96, 31.35], [-8.04, -3.04, 30.48], [-9.02, -2.0, 29.53], [-6.99, -2.0, 28.85], [-9.02, -2.0, 27.2], [-6.99, -2.0, 26.51], [-7.97, -0.96, 25.56], [-8.04, -3.04, 24.69], [-7.98, -0.96, 23.83], [-7.0, -2.0, 22.95], [-6.92, 0.08, 22.09], [-7.0, -1.99, 21.21], [-7.96, -0.92, 20.29], [-5.92, -0.97, 19.67], [-10.08, -3.04, 36.35], [-8.04, -3.04, 35.81], [-0.75, 2.15, 34.83], [-9.09, -4.08, 33.91], [-0.75, 2.15, 33.09], [-8.04, -3.04, 32.21], [-10.07, -3.04, 31.35], [-10.15, -5.12, 30.48], [-0.75, 2.15, 29.53], [-9.1, -4.08, 28.85], [-0.75, 2.15, 27.2], [-9.09, -4.08, 26.51], [-10.07, -3.04, 25.56], [-10.15, -5.12, 24.69], [-10.07, -3.04, 23.82], [-9.09, -4.07, 22.92], [-9.03, -1.99, 22.07], [-9.1, -4.05, 21.15], [-10.07, -3.01, 20.21], [-8.01, -2.94, 19.55], [-1.8, 1.11, 36.35], [-10.15, -5.12, 35.81], [-2.85, 0.07, 34.83], [-0.82, 0.07, 33.91], [-2.85, 0.07, 33.09], [-10.15, -5.12, 32.21], [-1.8, 1.11, 31.35], [-1.87, -0.96, 30.48], [-2.85, 0.07, 29.53], [-0.82, 0.07, 28.85], [-2.85, 0.07, 27.2], [-0.82, 0.07, 26.51], [-1.8, 1.11, 25.56], [-1.87, -0.96, 24.69], [-1.79, 1.11, 23.83], [-0.81, 0.07, 22.93], [-0.74, 2.15, 22.07], [-0.81, 0.06, 21.18], [-1.79, 1.09, 20.29], [-10.18, -5.15, 19.5], [-3.91, -0.97, 36.35], [-1.87, -0.97, 35.81], [-4.96, -2.0, 34.83], [-4.74, 4.22, 33.91], [-4.96, -2.0, 33.09], [-1.87, -0.96, 32.21], [-3.91, -0.96, 31.35], [-5.79, 3.19, 30.48], [-4.96, -2.0, 29.53], [-4.74, 4.22, 28.85], [-4.96, -2.0, 27.2], [-4.74, 4.22, 26.51], [-3.91, -0.96, 25.56], [-5.79, 3.19, 24.69], [-3.9, -0.97, 23.84], [-4.74, 4.22, 22.95], [-2.84, 0.06, 22.1], [-4.74, 4.21, 21.22], [-3.89, -0.99, 20.28], [-1.87, -1.01, 19.58], [-6.01, -3.04, 36.35], [-5.8, 3.18, 35.81], [-7.06, -4.08, 34.83], [-6.85, 2.15, 33.91], [-7.06, -4.08, 33.09], [-5.79, 3.19, 32.21], [-6.01, -3.04, 31.35], [-7.9, 1.11, 30.48], [-7.06, -4.08, 29.53], [-6.85, 2.15, 28.85], [-7.06, -4.08, 27.2], [-6.85, 2.15, 26.51], [-6.01, -3.04, 25.56], [-7.9, 1.11, 24.69], [-6.02, -3.04, 23.83], [-6.85, 2.14, 22.95], [-4.96, -2.01, 22.1], [-6.87, 2.13, 21.21], [-6.03, -3.05, 20.28], [-5.84, 3.17, 19.67]], "largest_force_eV_per_A": 0.041}, "notes_on_the_results": {"warnings": ["The joined cell has rearranged, moving an atom of Ni in NiSi by 1.6 Å, and another search could end elsewhere."]}, "run_times": ["structure search with the learned potential PET-MAD and D3 (260 atoms): 448 s on 16 vCPUs (Intel Xeon).", "r²SCAN+rVV10 relaxation of a slab in our DFT code, 7 runs (80 to 260 atoms): 145 to 2,357 s each on 16 vCPUs (Intel Xeon).", "r²SCAN+rVV10 single point of a slab in our DFT code, 3 runs (260 atoms): 602 to 954 s each on 60 vCPUs (AMD EPYC, Intel Xeon).", "r²SCAN+rVV10 single point of a slab in our DFT code, 4 runs (80 to 180 atoms): 129 to 253 s each on 16 vCPUs (Intel Xeon)."]}